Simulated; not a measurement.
{"formula": "TlNiPdF5", "space_group": "Imma", "property": "magnetic ground state among collinear orders", "method": {"name": "r²SCAN+U (U = 2.4 eV on Ni)", "program": "dft", "known_error": "On oxides and halides with a U in our tests, it told rightly whether a magnet has a net moment or is an antiferromagnet in 158 of 184, missed measured ordered moments by 0.3 μB on average, and gave an order to 10 of 11 that really have none. Its competing phases and elements may have used any of our builds. Put on one zero, their energies agreed within 0.13 meV per atom in nine of ten, but about one magnetic run in fifty ended in another state."}, "notes": ["The moments are spins alone, and a site's is that within a sphere whose radius is about 0.4 of its atom's shortest bond.", "The values with spin–orbit coupling rest on a further run, with no atom moved and the spins started along c. All the others leave it out.", "In our tests on five chlorides and bromides, the gap in r²SCAN with a U was up to 1.5 eV too narrow. We have tested no fluoride, whose gap may be several eV too narrow."], "caution": "Some of these results are doubtful; see the notes after them.", "values": {"magnetic_order": "antiferromagnetic", "kind_of_order_is_decided_in_this_method": true, "net_moment_μB_per_formula_unit": 0.0, "site_moments_μB": {"Ni": [1.74, -1.74]}, "with_spin_orbit": {"sizes_of_spin_moments_μB": {"Ni": 1.74}}, "without_it_on_the_same_k_points": {"sizes_of_spin_moments_μB": {"Ni": 1.74}}, "list_of_orders": [{"order": "the ground state's order (spins opposed in all of the Ni–Ni pairs at 3.72 Å and 2/3 at 6.10 Å)", "energy_meV_per_magnetic_atom": -6.4}, {"order": "spins opposed in all of the Ni–Ni pairs at 3.72 Å and none at 6.10 Å", "energy_meV_per_magnetic_atom": -4.5}, {"order": "spins opposed in half of the Ni–Ni pairs at 3.72 Å and 2/3 at 6.10 Å", "energy_meV_per_magnetic_atom": -2.4}, {"order": "parallel spins", "energy_meV_per_magnetic_atom": 0}]}, "structure": {"cell": {"a": 6.089, "b": 7.457, "c": 10.583}, "sites": [["Tl", "4e", 0, 0.25, 0.6079], ["Ni", "4a", 0, 0, 0], ["Pd", "4c", 0.25, 0.25, 0.25], ["F", "4e", 0, 0.25, 0.9316], ["F", "16j", 0.2457, 0.0622, 0.1186]], "relaxed_in": "r²SCAN+U (U = 2.4 eV on Ni)", "starting_structure": "a calculated one, made by putting other elements into a structure from the Materials Project or the Crystallography Open Database and relaxing it with the learned potential PET-OMat"}, "ground_state": {"method": "r²SCAN+U", "program": "dft", "energy_above_hull_meV_per_atom": 13}, "notes_on_the_results": {"notes": ["By their coarse meshes of k-points, the list's energies can be several meV off.", "Spins are opposed in all of the Ni–Ni pairs at 3.73 Å. The spins form alternating (011) layers, 3.0 Å apart.", "This is the lowest state found from eight collinear starts. The list's distances and energies, per Ni, are from rougher runs with fewer k-points, on the structure relaxed from parallel spins. With the two compared states relaxed and with the full k-points, this state lies 6.5 meV per Ni below parallel spins. The list leaves out further states, from +0.7 up."]}}